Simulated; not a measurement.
{"formula": "TiNb2O7", "space_group": "P1", "property": "refractive index and optical absorption", "method": {"name": "r²SCAN by independent particles, moved to HSE06's gap, without excitons, local fields, phonons or spin–orbit coupling", "program": "dft", "known_error": "In our tests on 54 crystals with direct gaps over 1.2 eV, it missed the refractive index measured below the gap by 3% on average, while Abbe numbers were about a quarter too high, and absorption near the edge was often only half the measured."}, "notes": ["The onsets share the error of HSE06's gap. In our tests on 25 oxides of early transition metals to which it gave 2 to 4 eV, HSE06 missed the measured gap, mostly an edge of absorption, by 0.4 eV on average, and was usually too wide.", "The remaining notes are on the crystal's structure and ground state.", "The gap in r²SCAN is typically 20 to 30% too narrow, by our tests."], "structure": {"cell": {"a": 7.596, "b": 10.395, "c": 11.296, "alpha": 66.68, "beta": 80.31, "gamma": 79.5}, "sites": [["Ti", "1a", 0, 0, 0], ["Ti", "1a", 0.09, 0.6432, 0.0009], ["Ti", "1a", 0.3568, 0.2222, 0.3761], ["Ti", "1a", 0.4859, 0.3315, 0.7368], ["Ti", "1a", 0.5917, 0.6299, 0.0126], ["Ti", "1a", 0.7965, 0.0729, 0.7466], ["Nb", "1a", 0.044, 0.4879, 0.3581], ["Nb", "1a", 0.299, 0.0716, 0.7389], ["Nb", "1a", 0.3929, 0.6941, 0.7451], ["Nb", "1a", 0.4045, 0.3718, 0.0124], ["Nb", "1a", 0.428, 0.8642, 0.3731], ["Nb", "1a", 0.5015, 0.9967, 0.0039], ["Nb", "1a", 0.5365, 0.4885, 0.3744], ["Nb", "1a", 0.8519, 0.2131, 0.3892], ["Nb", "1a", 0.8874, 0.7116, 0.7405], ["Nb", "1a", 0.9064, 0.3718, 0.014], ["Nb", "1a", 0.933, 0.8576, 0.3578], ["Nb", "1a", 0.9824, 0.3363, 0.7343], ["O", "1a", 0.0076, 0.4155, 0.5598], ["O", "1a", 0.0308, 0.1042, 0.777], ["O", "1a", 0.0489, 0.8209, 0.9901], ["O", "1a", 0.071, 0.5501, 0.1757], ["O", "1a", 0.0921, 0.2677, 0.3766], ["O", "1a", 0.1309, 0.6885, 0.7964], ["O", "1a", 0.1471, 0.4245, 0.995], ["O", "1a", 0.1893, 0.8544, 0.3795], ["O", "1a", 0.2442, 0.2827, 0.7497], ["O", "1a", 0.2579, 0.0193, 0.9535], ["O", "1a", 0.3021, 0.4344, 0.3711], ["O", "1a", 0.3199, 0.157, 0.5655], ["O", "1a", 0.341, 0.8847, 0.7584], ["O", "1a", 0.3581, 0.6022, 0.9715], ["O", "1a", 0.3821, 0.2906, 0.1874], ["O", "1a", 0.4019, 0.0411, 0.3894], ["O", "1a", 0.4171, 0.7538, 0.572], ["O", "1a", 0.4329, 0.4846, 0.7899], ["O", "1a", 0.4577, 0.2204, 0.9568], ["O", "1a", 0.4683, 0.9523, 0.1782], ["O", "1a", 0.489, 0.6699, 0.3602], ["O", "1a", 0.5089, 0.4105, 0.5646], ["O", "1a", 0.5318, 0.1024, 0.7777], ["O", "1a", 0.5486, 0.8166, 0.9936], ["O", "1a", 0.57, 0.5482, 0.181], ["O", "1a", 0.5917, 0.2667, 0.3781], ["O", "1a", 0.6308, 0.6885, 0.7926], ["O", "1a", 0.6458, 0.4268, 0.9962], ["O", "1a", 0.6932, 0.8424, 0.3799], ["O", "1a", 0.7422, 0.2829, 0.7512], ["O", "1a", 0.7587, 0.0199, 0.9517], ["O", "1a", 0.8007, 0.4383, 0.3711], ["O", "1a", 0.8214, 0.1572, 0.5728], ["O", "1a", 0.8392, 0.8919, 0.7567], ["O", "1a", 0.8579, 0.6032, 0.9727], ["O", "1a", 0.883, 0.2901, 0.188], ["O", "1a", 0.8921, 0.035, 0.3902], ["O", "1a", 0.919, 0.758, 0.5703], ["O", "1a", 0.9322, 0.4894, 0.7892], ["O", "1a", 0.9565, 0.2219, 0.9565], ["O", "1a", 0.965, 0.9528, 0.1721], ["O", "1a", 1.0054, 0.6673, 0.3586]], "relaxed_in": "r²SCAN", "starting_structure": "a calculated one from the Materials Project"}, "values": {"refractive_index_at_long_wavelengths": 2.19, "electronic_permittivity": 4.8, "refractive_index_at_589_nm": 2.27, "refractive_index_at_589_nm_by_polarisation": {"at 34° from a": 2.25, "at 37° from b": 2.26, "at 14° from c": 2.3}, "birefringence_at_long_wavelengths": 0.043, "birefringence_at_589_nm": 0.044, "abbe_number": 21, "onset_of_direct_absorption_at_1_per_μm_eV": 4.09, "onset_above_band_gap_eV": 0.45, "onset_of_direct_absorption_at_10_per_μm_eV": 4.6, "direct_absorption_at_589_nm_per_μm": 0, "efficiency_of_an_ideal_solar_cell_0.5_μm_thick_by_direct_absorption_percent": 0.0}, "measured": ["Measured on TiNb2O7 (alloy, C2/m): refractive index 2.37 (at 589 nm, spectroscopic ellipsometry)."], "ground_state": {"method": "r²SCAN", "program": "dft", "energy_above_hull_meV_per_atom": 5, "magnetic_order": "none"}, "notes_on_the_results": {"notes": ["Every transition is moved up by 1.04 eV, which makes the least direct gap 3.65 eV, as in HSE06. That is also its band gap, to within 0.02 eV.", "The transition across r²SCAN's least direct gap, at Γ, is forbidden or nearly so: its Kane energy 2|p|²/m is under 0.01 eV. The first transition at that point whose mean Kane energy is 1 eV or more lies 1.53 eV higher.", "Direct absorption that is under 1 per μm, but can still matter in a thick piece, begins at the least direct gap of 3.65 eV.", "Some polarisation reaches 1 per μm at 3.99 eV, and at 4.21 eV all of them do, a spread of 0.22 eV. The first polarisation lies along a and the last at 16° from b, 89° apart. In between, the strongest absorption falls back to 1.9 per μm, at 4.17 eV.", "Up to 11 eV, the mean ε₂, smoothed by 0.1 eV, has a peak of 8.3 at 5.6 eV."]}, "run_times": {"this_property": ["HSE06 single point with band energies (60 atoms, 12 k-points, bands at 6 k-points): 3.0 min on 32 vCPUs (AMD EPYC).", "r²SCAN single point with independent-particle optics (60 atoms, 24 k-points, 503 bands, k·p interpolation between the k-points): 2.8 min on 16 vCPUs (Intel Xeon).", "r²SCAN single point with independent-particle optics (60 atoms, 24 k-points, 1 k-point for the optics, 182 empty bands): 3.5 min on 16 vCPUs (Intel Xeon).", "Together these used 3.3 vCPU-hours."]}}